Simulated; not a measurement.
{"formula": "SmPS4", "space_group": "I4_1/acd", "property": "refractive index and optical absorption", "method": {"name": "r²SCAN by independent particles, moved to HSE06's gap, without excitons, local fields, phonons or spin–orbit coupling", "program": "our DFT code", "known_error": "We have no test with 4f electrons held in the core, and in our tests on 54 other crystals with direct gaps over 1.2 eV, it missed the refractive index measured below the gap by 3% on average."}, "notes": ["The 4f electrons of Sm are held in the core, so every transition from or to them is missing, and the real crystal can absorb light below these onsets.", "The onsets share the error of HSE06's gap. In our tests on six semiconductors with 4f electrons in the core, HSE06's gap was narrower than the measured one, mostly an edge of absorption, by 0.35 eV on average and by up to 0.6.", "Coordinates of k are in the reciprocal axes of the conventional cell.", "The remaining notes are on the crystal's structure and ground state.", "Sm is calculated as trivalent, with its 4f electrons held in the core, so their moment and levels are left out. Its PAW file is pslibrary's, regenerated with an added f projector that was set by agreement with VASP.", "Sm's empty 4f level may really lie below the conduction band, and narrow the gap.", "The gap in r²SCAN is usually too narrow, unless a real 4f level lies inside it."], "caution": "The crystal's structure or ground state is in some doubt; see the notes after the results.", "values": {"refractive_index_at_long_wavelengths": 2.34, "electronic_permittivity": 5.49, "refractive_index_at_589_nm": 2.45, "refractive_index_at_589_nm_by_polarisation": {"across c": 2.44, "along c": 2.49}, "birefringence_at_long_wavelengths": 0.042, "birefringence_at_589_nm": 0.049, "abbe_number": 16, "onset_of_direct_absorption_at_1_per_μm_eV": 3.3, "onset_above_band_gap_eV": 0.04, "onset_of_direct_absorption_at_10_per_μm_eV": 4.06, "direct_absorption_at_589_nm_per_μm": 0, "efficiency_of_an_ideal_solar_cell_0.5_μm_thick_by_direct_absorption_percent": 2.1}, "structure": {"origin_choice": 2, "cell": {"a": 10.862, "c": 19.284}, "sites": [["Sm", "8a", 0, 0.25, 0.375], ["Sm", "8b", 0, 0.25, 0.125], ["P", "16e", 0.0377, 0, 0.25], ["S", "32g", 0.0666, 0.0027, 0.8378], ["S", "32g", 0.0906, 0.1131, 0.0024]], "relaxed_in": "r²SCAN", "starting_structure": "a calculated one from the Materials Project"}, "ground_state": {"method": "r²SCAN", "program": "our DFT code", "energy_above_hull_meV_per_atom": 0, "magnetic_order_without_4f_moments": "none"}, "notes_on_the_results": {"notes": ["Every transition is moved up by 0.64 eV, which makes the least direct gap 3.28 eV, as in HSE06. The band gap in HSE06 is 3.26 eV, and without phonons nothing is absorbed between the two.", "The transition across r²SCAN's least direct gap, at a point near k = (0.2, 0, 1), is weak: its Kane energy 2|p|²/m is 0.24 eV, as a mean over polarisations (0.00 across c and 0.70 along c). That is summed over the 2 transitions within about 0.03 eV of the lowest. The first transition at that point whose mean Kane energy is 1 eV or more lies 1.44 eV higher.", "Some polarisation reaches 1 per μm at 3.28 eV, and at 3.48 eV all of them do, a spread of 0.20 eV. By axis, it is first reached at 3.48 eV across c and 3.28 eV along c.", "Up to 10 eV, the mean ε₂, smoothed by 0.1 eV, has peaks of 8.0 at 5.4 eV and 7.7 at 7.8 eV.", "The remaining notes are on the crystal's structure and ground state.", "Learned potentials relaxed some other structures of this formula and put them higher, and DFT didn't calculate them, so one may still be lower."]}, "run_times": {"this_property": ["Our DFT code, HSE06 single point with band energies (48 atoms, 9 k-points, bands at 6 k-points): 7.5 min on 32 vCPUs (Intel Xeon).", "Our DFT code, r²SCAN single point with independent-particle optics (48 atoms, 16 k-points, 408 bands, k·p interpolation between the k-points): 4.8 min on 4 vCPUs (Intel Xeon).", "Our DFT code, r²SCAN single point with independent-particle optics (48 atoms, 16 k-points, 1 k-point for the optics, 133 empty bands): 44 s on 16 vCPUs (Intel Xeon).", "Together these used 4.5 vCPU-hours."]}}